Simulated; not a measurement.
{"formula": "CaFeSn2O6", "space_group": "P4_2/nmc", "property": "orbital make-up of the electronic states", "method": {"name": "r²SCAN+U (U = 2.5 eV on Fe), with Löwdin's projections of the states", "program": "our DFT code", "known_error": "In our tests on eleven compounds of Cr to Ni, VASP's U, which acts on other orbitals than our DFT code's, gave the d states 1 to 9 points more of the valence edge, in one made the lowest empty state another band's, and moved the d states' centre up by up to 0.4 eV and the anion's p down by up to 0.6 in the five where those were compared, while another choice of orbitals often changes a share by 10 to 60% of itself."}, "notes": ["Our DFT code projects the states on free atoms' orbitals, made orthogonal by Löwdin's method, and our own script averages over energy, so counts and shares are approximate.", "A shell's centre is the mean energy of the middle 80% of its filled states, over all its element's atoms, and its marks are the means around their 10% and 90% points. Its count includes its share of the bonds, so a formally empty shell has one too.", "What a shell has below the lowest energy that is counted, as in the 2s bands of N, O and F, is left out, so its count can be short.", "Energies are from the valence-band top, and states are counted down to −12 eV, or −17 for Sn 5s. A shell may have gaps between its marks, so its centre is a mean and needn't be a level. Weight in a distant band can pull a mark far out, and the centre too.", "The U lowers the filled states of the shell that it acts on and raises the empty ones, so these figures depend on its size.", "The shares of the highest filled and the lowest empty state are means over any states that are degenerate with them. Those within 0.3 eV can differ, since a flatter band nearby can outweigh that state.", "The empty d shell of Ca is projected on for the shares, and not for the counts.", "The d shell of Ca is wide enough to take in part of the neighbours' states, so its weight in the filled states can be too high.", "These states are calculated without spin–orbit coupling, which would split Sn 5p.", "The remaining notes are on the crystal's structure and ground state.", "In our tests on oxides, the gap in r²SCAN with a U missed measured ones by 0.5 eV on average, and was about as often too wide as too narrow.", "r²SCAN+U can choose the wrong magnetic order, or give one to a crystal that really has none."], "caution": "Some of these results are doubtful; see the notes after them.", "values": {"filled_shells": {"Fe 3d": {"electrons_per_atom": 6.1, "centre_eV": -3.48, "lower_mark_eV": -5.8, "upper_mark_eV": -0.4}, "Sn 5s": {"electrons_per_atom": 0.6, "centre_eV": -8.0, "lower_mark_eV": -9.1, "upper_mark_eV": -5.4}, "Sn 5p": {"electrons_per_atom": 0.9, "centre_eV": -5.38, "lower_mark_eV": -7.1, "upper_mark_eV": -3.5}, "O 2p": {"electrons_per_atom": 5.1, "centre_eV": -3.64, "lower_mark_eV": -6.6, "upper_mark_eV": -2.0}}, "shares_within_0.3_eV_of_the_valence_band_top_percent": {"Fe 3d": 86, "O 2p": 9, "Sn 5s": 1, "Sn 5p": 1, "the rest": 4}, "shares_within_0.3_eV_of_the_conduction_band_bottom_percent": {"Sn 5s": 37, "O 2p": 17, "Fe 3d": 1, "Sn 5p": 1, "the rest": 44}, "shares_of_the_highest_filled_state_percent": {"Fe 3d": 86, "O 2p": 11, "Sn 5s": 1, "the rest": 1}, "shares_of_the_lowest_empty_state_percent": {"Sn 5s": 36, "O 2p": 13, "Fe 3d": 1, "the rest": 50}, "other_spins_edge_below_the_valence_band_top_eV": 0.51, "other_spins_edge_above_the_conduction_band_bottom_eV": 0.13, "top_and_bottom_have_opposite_spins": true}, "structure": {"origin_choice": 2, "cell": {"a": 7.767, "c": 7.843}, "sites": [["Ca", "4d", 0.25, 0.25, 0.2203], ["Fe", "2a", 0.75, 0.25, 0.75], ["Fe", "2b", 0.75, 0.25, 0.25], ["Sn", "8e", 0, 0, 0], ["O", "8f", 0.0635, 0.9365, 0.25], ["O", "8g", 0.25, 0.0679, 0.9602], ["O", "8g", 0.25, 0.5454, 0.5844]], "relaxed_in": "r²SCAN+U (U = 2.5 eV on Fe)", "starting_structure": "a calculated one from the Open Quantum Materials Database"}, "ground_state": {"method": "r²SCAN+U", "program": "our DFT code", "energy_above_hull_meV_per_atom": 6, "magnetic_order": "ferromagnetic", "kind_of_order_is_decided_in_this_method": false}, "notes_on_the_results": {"notes": ["The rest of the states lies in shells that aren't named, such as most elements' outer s, or in no orbital, as between the atoms. At the conduction-band bottom it is so large that the named shells are a poor description. Most metals' empty p shells aren't projected on, so their neighbours' counts and shares take in part of that weight.", "The remaining notes are on the crystal's structure and ground state.", "The lowest calculated mixture of competing phases rests on the fitted energy of Fe, with which that metal's compounds are usually off by 0.1 eV for each of its atoms, and seldom by over 0.3. Alloys and other metal-rich compounds of Fe are left out in r²SCAN+U, and one of them might lower the mixture.", "The magnetic order is undecided, since the lowest states are too close to rank with confidence.", "The gap depends on the order: in r²SCAN+U and on the same k-points, another state, with opposed spins and no net moment, has a gap that is 0.09 eV wider.", "The electrons with a U may settle in several states, and this is the lowest that a search found in this cell."]}, "run_times": {"this_property": ["Our DFT code, r²SCAN+U single point with density of states, 2 runs (40 atoms, 4×4×4 k-mesh, 7×7×7 k-mesh for the density of states, spin-polarised): 2.0 to 2.3 min each on 16 vCPUs (AMD EPYC).", "Of these, the runs added for the analysis of the shells (methods run: r²SCAN+U) used 37 vCPU-minutes.", "Of these, the runs added for the analysis of the band edges (methods run: r²SCAN+U) used 33 vCPU-minutes.", "A calculation may also rest on runs that weren't added for it."]}}